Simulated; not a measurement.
{"formula": "La3AuO6", "space_group": "P2/m", "property": "refractive index and optical absorption", "method": {"name": "r²SCAN by independent particles, moved to HSE06's gap, without excitons, local fields, phonons or spin–orbit coupling", "program": "dft", "known_error": "In our tests on 54 crystals with direct gaps over 1.2 eV, it missed the refractive index measured below the gap by 3% on average, while Abbe numbers were about a quarter too high, and absorption near the edge was often only half the measured."}, "notes": ["If p, d or f levels of Au form a band edge, spin–orbit coupling mixes them, which can brighten a weak or forbidden transition, though not one that parity forbids, and can shrink the spread between polarisations. r²SCAN misplaces the f levels of La, so the transitions from or to them are unreliable.", "If this gap lies between the filled and the empty d levels of Au, excitations within that shell can absorb light far below it.", "The onsets share the error of HSE06's gap. In our one test on a compound with trivalent Cu, Ag or Au, the mixed-valent AgO, HSE06's gap was a few tenths of an eV narrower than the measured one, though it often overstates other metals' gaps between d levels.", "Coordinates of k are in the reciprocal axes of the conventional cell.", "The remaining notes are on the crystal's structure and ground state.", "In our tests on compounds of Rh, Ir, Pd, Pt or Au with oxygen or a halogen, the gap in r²SCAN was typically 30 to 50% narrower than HSE06's, which may itself be too wide."], "structure": {"cell": {"a": 3.993, "b": 5.75, "c": 6.979, "beta": 104.16}, "sites": [["La", "1a", 0, 0, 0], ["La", "2n", 0.3859, 0.5, 0.726], ["Au", "1c", 0, 0, 0.5], ["O", "2j", 0.5, 0.2537, 0], ["O", "4o", 0.1378, 0.2494, 0.3336]], "relaxed_in": "r²SCAN", "starting_structure": "a guess, made by putting other elements into another crystal's structure, and relaxing or resizing it with learned potentials"}, "values": {"refractive_index_at_long_wavelengths": 2.13, "electronic_permittivity": 4.56, "refractive_index_at_589_nm": 2.19, "refractive_index_at_589_nm_by_polarisation": {"at 43° from a": 2.04, "at 28° from c": 2.25, "along b": 2.29}, "birefringence_at_long_wavelengths": 0.216, "birefringence_at_589_nm": 0.25, "abbe_number": 27, "onset_of_direct_absorption_at_1_per_μm_eV": 3.77, "onset_above_band_gap_eV": 0.39, "onset_of_direct_absorption_at_10_per_μm_eV": 4.48, "direct_absorption_at_589_nm_per_μm": 0, "efficiency_of_an_ideal_solar_cell_0.5_μm_thick_by_direct_absorption_percent": 0.5}, "ground_state": {"method": "r²SCAN", "program": "dft", "energy_above_hull_meV_per_atom": 0, "magnetic_order": "none"}, "notes_on_the_results": {"notes": ["Every transition is moved up by 1.19 eV, which makes the least direct gap 3.38 eV, as in HSE06. That is also its band gap.", "The transition across r²SCAN's least direct gap, at the zone-boundary point k = (0, 0.5, 0.5), is forbidden or nearly so: its Kane energy 2|p|²/m is under 0.01 eV. The first transition at that point whose mean Kane energy is 1 eV or more lies 1.61 eV higher.", "Direct absorption that is under 1 per μm, but can still matter in a thick piece, begins at the least direct gap of 3.38 eV.", "Some polarisation reaches 1 per μm at 3.71 eV, and at 4.17 eV all of them do, a spread of 0.46 eV. The first polarisation lies along b and the last at 40° from c, 90° apart.", "Up to 10 eV, the mean ε₂, smoothed, has a peak of 6.1 at 6.9 eV.", "In hindsight, the test on AgO probably shows no error of HSE06's."]}, "run_times": {"this_property": ["HSE06 single point with band energies (10 atoms, 60 k-points, bands at 6 k-points): 21 s on 16 vCPUs (AMD EPYC).", "r²SCAN single point with independent-particle optics, 2 runs (10 atoms, 108 k-points): 12 s (1 k-point for the optics, 52 empty bands) and 2.6 min (69 empty bands) on 4 vCPUs (AMD EPYC).", "Together these used 17 vCPU-minutes."]}}